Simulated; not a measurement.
{"formula": "Co23B6", "space_group": "Fm-3m", "property": "dilute substitutional solute", "of": {"solute": "P"}, "method": {"name": "r²SCAN supercell, relaxed in a fixed cell and corrected for its strain", "program": "dft", "known_error": "In pure non-magnetic metals, plain r²SCAN missed 22 measured heats of solution by 0.13 eV on average and up to 0.5, 32 changes of volume by 0.6 Å³ and up to 3.8, with transition metals' the worst, and 18 bindings with a vacancy by 0.07 eV and up to 0.2, and all three heats at saturation were 0.3 to 0.7 eV too high; no compound was checked; no magnet was checked in this functional."}, "notes": ["An element's sites are numbered in the order in which the structure lists them.", "The remaining notes are on the crystal's structure and ground state.", "r²SCAN puts the magnetic metals Cr, Fe and Co too low in energy beside many of their compounds, so one that has been made can seem unstable, most of all where that element is among its competing phases.", "r²SCAN can give a metal moments that are too large, or that the real one lacks, and can choose the wrong order."], "values": {"replaces": "Co", "site": ["Co", "8c", 0.25, 0.25, 0.25], "heat_of_solution_from_its_element_eV": -0.8, "chemical_potential_of_the_replaced_atom_for_that_heat_from_its_element_eV": 0.0, "heat_of_solution_at_saturation_eV": 0.57, "change_of_volume_Å3_per_solute_atom": -1.9}, "structure": {"cell": {"a": 10.373}, "sites": [["Co", "4a", 0, 0, 0], ["Co", "8c", 0.25, 0.25, 0.25], ["Co", "32f", 0.3798, 0.3798, 0.3798], ["Co", "48h", 0, 0.1706, 0.1706], ["B", "24e", 0.2759, 0, 0]], "relaxed_in": "r²SCAN", "starting_structure": "a measured one from the Crystallography Open Database"}, "ground_state": {"method": "r²SCAN", "program": "dft", "energy_above_hull_meV_per_atom": 34, "magnetic_order": "ferromagnetic"}, "notes_on_the_results": {"notes": ["One atom of P took the place of one of Co or B in a ferromagnetic supercell of 116 atoms that repeats every 10.4 Å, and the atoms were relaxed in the fixed cell. Each of five unlike sites was calculated.", "Its heat of solution on Co2 is −0.80 eV, counted from black P (space group Cmce; measured enthalpies usually start from red P or else from white P, which lies higher), so dissolving it gives off heat. By these energies the host lies above a mixture of other phases, and so can't grow in equilibrium. The conditions that those would set stand in for its growth, with a chemical potential, counted from the element at 0 K, of 0.00 eV for Co. The heat would be −0.78 eV on B, 0.14 eV on Co1, 0.28 eV on Co4 and 0.81 eV on Co3. At saturation the heat on Co2 is 0.57 eV, with chemical potentials, counted from the elements at 0 K, of −1.37 eV for P and 0.00 eV for Co, in equilibrium with elemental Co and solid Co₂P (structure by analogy). That heat depends on how stable solid Co₂P really is, for which only a predicted structure was used. The higher the heat at saturation, the less dissolves. The host lies 34 meV per atom above its competing phases of other formulas, and is taken as level with them for the chemical potentials, which is a convention: setting them by the host and some of those phases could move a heat by many times that much.", "With the P on Co2, relaxing moves the nearest atoms: 4 Co by 0.11 Å inwards. The P stays on the site, and as nearest neighbours has 4 Co at 2.23 Å. By the cell's stress and the host's bulk modulus, each atom of P would shrink the crystal by 1.9 Å³, or 20% of a mean atom's volume. The P has next to no moment. It changes the crystal's net moment by −4.75 μB.", "On B the P would change the volume by +7.3 Å³, and has 8 Co at 2.16 Å. On Co1 it would change the volume by +0.4 Å³, and has 12 Co at 2.49 Å and 6 B at 2.91 Å. On Co4 it would change the volume by −0.1 Å³, and has 2 B at 2.16 Å and 10 Co at 2.20 to 2.56 Å. On Co3 it would change the volume by +0.2 Å³, and has 3 B at 2.16 Å and 10 Co at 2.27 to 2.55 Å.", "No site between the atoms was calculated. Each cell was relaxed again after the P had been pushed 0.3 Å off its place, so that no symmetry could hold it. That gained no more than 0.02 eV. A lower form may still have been missed. Zero-point motion and the entropy of vibrations are left out."]}, "run_times": {"this_property": ["Choice of a supercell, 2 runs: 2 s each on 16 vCPUs (AMD EPYC).", "r²SCAN single point (29 atoms, 8×8×8 k-mesh, spin-polarised): 36 s on 16 vCPUs (AMD EPYC).", "r²SCAN single point, 7 runs (spin-polarised): from 35 s (29 atoms, 8×8×8 k-mesh) to 18 min (116 atoms, 128 k-points) on 16 vCPUs (AMD EPYC), summing to 55 min.", "r²SCAN relaxation in a fixed cell, 15 runs (116 atoms, 3×3×3 k-mesh, spin-polarised): from 59 s (4 steps) to 19 min (6 steps) on 16 vCPUs (AMD EPYC), summing to 2.1 h.", "Together these used 49 vCPU-hours.", "Its runs, timed or not, include those on the perfect crystal, but not any shared ones behind its elements' energies and its competing phases."]}}